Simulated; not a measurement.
{"formula": "NaCrW2O8", "space_group": "P2/c", "property": "magnetic ground state among collinear orders", "method": {"name": "r²SCAN+U (U = 1 eV on Cr and 3 eV on W)", "program": "dft", "known_error": "On oxides and halides with a U in our tests, it told rightly whether a magnet has a net moment or is an antiferromagnet in 158 of 184, missed measured ordered moments by 0.3 μB on average, and gave an order to 10 of 11 that really have none. Its competing phases and elements may have used one too. Put on one zero, their energies agreed within 0.13 meV per atom in nine of ten, but about one magnetic run in fifty ended in another state."}, "notes": ["The moments are spins alone, and a site's is that within a sphere whose radius is about 0.4 of its atom's shortest bond.", "The values with spin–orbit coupling rest on a further run, with no atom moved and the spins started along c. All the others leave it out.", "In our tests on oxides, the gap in r²SCAN with a U missed measured ones by 0.5 eV on average, and was about as often too wide as too narrow."], "caution": "Some of these results are doubtful; see the notes after them.", "values": {"magnetic_order": "antiferromagnetic", "kind_of_order_is_decided_in_this_method": true, "net_moment_μB_per_formula_unit": 0.0, "site_moments_μB": {"Cr": [2.41, -2.41]}, "with_spin_orbit": {"sizes_of_spin_moments_μB": {"Cr": 2.41}}, "without_it_on_the_same_k_points": {"sizes_of_spin_moments_μB": {"Cr": 2.41}}, "list_of_orders": [{"order": "the ground state's order (spins opposed in all of the Cr–Cr pairs at 3.01 Å, none at 4.72 Å and none at 9.80 Å)", "energy_meV_per_magnetic_atom": -4.0}, {"order": "spins opposed in all of the Cr–Cr pairs at 3.01 Å, none at 4.72 Å and all at 9.80 Å", "energy_meV_per_magnetic_atom": -4.0}, {"order": "spins opposed in all of the Cr–Cr pairs at 3.01 Å, all at 4.72 Å and none at 9.80 Å", "energy_meV_per_magnetic_atom": -3.5}, {"order": "spins opposed in all of the Cr–Cr pairs at 3.01 Å, all at 4.72 Å and all at 9.80 Å", "energy_meV_per_magnetic_atom": -3.5}, {"order": "parallel spins", "energy_meV_per_magnetic_atom": 0}]}, "structure": {"cell": {"a": 9.808, "b": 5.733, "c": 4.949, "beta": 90.12}, "sites": [["Na", "2e", 0, 0.1916, 0.25], ["Cr", "2f", 0.5, 0.1481, 0.25], ["W", "4g", 0.2646, 0.3179, 0.7361], ["O", "4g", 0.1465, 0.1202, 0.6168], ["O", "4g", 0.1714, 0.4117, 0.0474], ["O", "4g", 0.3771, 0.3742, 0.4216], ["O", "4g", 0.3917, 0.1209, 0.9103]], "relaxed_in": "r²SCAN+U (U = 1 eV on Cr and 3 eV on W)", "starting_structure": "a calculated one from the Materials Project"}, "ground_state": {"method": "r²SCAN+U", "program": "dft", "energy_above_hull_meV_per_atom": 0}, "notes_on_the_results": {"notes": ["By their coarse meshes of k-points, the list's energies can be several meV off.", "Spins are opposed in all of the Cr–Cr pairs at 3.00 Å. The spins form (010) layers 1.7 to 4.0 Å apart, two up and two down.", "This is the lowest state found from 13 collinear starts. The list's distances and energies, per Cr, are from rougher runs with fewer k-points, on the structure relaxed from parallel spins. With the two compared states relaxed and with the full k-points, this state lies 5.2 meV per Cr below parallel spins. The list leaves out further states, from −1.8 up."]}}